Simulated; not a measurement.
{"formula": "V3O2F5", "space_group": "Immm", "property": "magnetic ground state among collinear orders", "method": {"name": "r²SCAN+U (U = 1 eV on V)", "program": "dft", "known_error": "On oxides and halides with a U in our tests, it told rightly whether a magnet has a net moment or is an antiferromagnet in 158 of 184, missed measured ordered moments by 0.3 μB on average, and gave an order to 10 of 11 that really have none. Its competing phases and elements may have used any of our builds. Put on one zero, their energies agreed within 0.13 meV per atom in nine of ten, but about one magnetic run in fifty ended in another state."}, "notes": ["The moments are spins alone, and a site's is that within a sphere whose radius is about 0.4 of its atom's shortest bond.", "A label such as V1 counts that element's sites, in the structure's order.", "In our tests on five chlorides and bromides, the gap in r²SCAN with a U was up to 1.5 eV too narrow. We have tested no fluoride, whose gap may be several eV too narrow."], "caution": "Some of these results are doubtful; see the notes after them.", "values": {"magnetic_order": "antiferromagnetic", "kind_of_order_is_decided_in_this_method": false, "net_moment_μB_per_formula_unit": 0.0, "site_moments_μB": {"V1": [1.53, -1.53], "V2": [1.55, -1.55], "O": [0.05, -0.05], "F3": [0.04, -0.04]}, "list_of_orders": [{"order": "the ground state's order (spins opposed in none of the V1–V2 pairs at 3.03 Å, all of the V1–V1 pairs at 3.14 Å, none of the V2–V2 pairs at 3.69 Å and none of the V1–V2 pairs at 5.38 Å)", "energy_meV_per_magnetic_atom": -0.7}, {"order": "parallel spins", "energy_meV_per_magnetic_atom": 0}, {"order": "spins opposed in 1/4 of the V1–V2 pairs at 3.03 Å, half of the V1–V1 pairs at 3.14 Å, none of the V2–V2 pairs at 3.69 Å and 3/4 of the V1–V2 pairs at 5.38 Å", "energy_meV_per_magnetic_atom": 6.2}, {"order": "spins opposed in half of the V1–V2 pairs at 3.03 Å, all of the V1–V1 pairs at 3.14 Å, all of the V2–V2 pairs at 3.69 Å and half of the V1–V2 pairs at 5.38 Å", "energy_meV_per_magnetic_atom": 12.3}]}, "structure": {"cell": {"a": 6.278, "b": 7.371, "c": 13.608}, "sites": [["V", "4i", 0, 0, 0.1155], ["V", "8k", 0.25, 0.25, 0.25], ["O", "8m", 0.2249, 0, 0.2088], ["F", "4e", 0.1931, 0, 0], ["F", "8l", 0, 0.219, 0.3338], ["F", "8l", 0, 0.2775, 0.149]], "relaxed_in": "r²SCAN+U (U = 1 eV on V)", "starting_structure": "a calculated one from the Alexandria database"}, "ground_state": {"method": "r²SCAN+U", "program": "dft", "energy_above_hull_meV_per_atom": 115}, "notes_on_the_results": {"notes": ["By their coarse meshes of k-points, the list's energies can be several meV off.", "The magnetic order is undecided, since the lowest states are too close to rank with confidence. One of them has a net moment of 6.0 μB per formula unit, and the values are for another. Spins are parallel out to 3.03 Å, and opposed in all of the V1–V1 pairs at 3.14 Å and in none of the V2–V2 pairs at 3.69 Å. The spins form (001) layers 1.8 to 3.1 Å apart, three up and three down. The pairs that O bridges at over 140° are V–O–V at 3.69 Å (145°), all parallel.", "This is the lowest state found from 20 collinear starts. The list's distances and energies, per V, are from rougher runs with fewer k-points, on the structure relaxed from parallel spins. With the full k-points, and relaxed only where that promised a gain, this state lies 0.7 meV per V below parallel spins. Relaxing this order promised next to no gain, so its structure is the one to which the parallel start relaxed. The gap depends on the order: in r²SCAN+U and on the same k-points, another state, with a net moment of 6.0 μB per formula unit, has a gap that is 0.14 eV narrower. The list leaves out further states, from +7.3 up.", "The electrons with a U may settle in several states, and this is the lowest that a search found in this cell."]}}